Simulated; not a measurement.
{"formula": "Tl2YNpCl8", "space_group": "P2/m", "property": "band gap", "method": {"name": "HSE06, without phonons or spin–orbit coupling", "program": "dft", "known_error": "We have no test on such magnets, and in our tests on four magnetic dioxides of actinides HSE06 missed the measured gap by 0.3 eV on average."}, "notes": ["The least direct gap is taken within one spin.", "Spin–orbit coupling, which is left out, may narrow this gap.", "In our tests on 202 insulators with thallium, it took 0.15 eV off the gap in the median, and up to 1.0.", "HSE06 with spin–orbit coupling isn't set up here for magnets.", "Coordinates of k are in the reciprocal axes of the conventional cell.", "The remaining notes are on the crystal's structure and ground state.", "A partly filled 5f shell has several states in r²SCAN, and a calculation can end in one that is up to 0.1 eV per atom above the lowest, with another gap and another ranking of the magnetic orders.", "The ground state's moments on neptunium are the spins alone, without the orbital moments that spin–orbit coupling brings. The real moments on neptunium, and their order, may be quite different, or they may vanish.", "r²SCAN puts the filled 5f levels of neptunium too high and the empty ones too low, so the real gap may be much wider than r²SCAN's, as it was by 1.5 to 2 eV in our tests of three dioxides.", "r²SCAN+rVV10 can choose the wrong magnetic order, or give one to a crystal that really has none."], "caution": "The crystal's structure or ground state is in some doubt; see the notes after the results.", "values": {"band_gap_eV": 3.34, "gap_type": "indirect", "valence_top_at": "zone-boundary point k = (0, 0, 0.5)", "conduction_bottom_at": "Γ", "least_direct_gap_eV": 3.37, "least_direct_gap_at": "zone-boundary point k = (0, 0, 0.5)", "band_gap_with_spin_orbit_eV": null}, "structure": {"cell": {"a": 6.066, "b": 8.303, "c": 7.623, "beta": 89.01}, "sites": [["Tl", "2i", 0, 0.2429, 0], ["Y", "1g", 0.5, 0, 0.5], ["Np", "1h", 0.5, 0.5, 0.5], ["Cl", "2m", 0.2942, 0, 0.2065], ["Cl", "2n", 0.2777, 0.5, 0.1971], ["Cl", "4o", 0.2484, 0.242, 0.6224]], "relaxed_in": "r²SCAN+rVV10", "starting_structure": "a calculated one from the Alexandria database"}, "ground_state": {"method": "r²SCAN+rVV10", "program": "dft", "energy_above_hull_meV_per_atom": 115, "band_gap_eV": 1.81, "magnetic_order": "ferromagnetic", "kind_of_order_is_decided_in_this_method": false}, "notes_on_the_results": {"notes": ["Both edges belong to the majority spin.", "The remaining notes are on the crystal's structure and ground state.", "The magnetic order is undecided, since the lowest states are too close to rank with confidence.", "The gap depends on the order: in r²SCAN+rVV10 and on the same k-points, another state, with opposed spins and no net moment, has a gap that is 0.07 eV wider."]}, "run_times": {"this_property": ["HSE06 single point with band energies, 2 runs (12 atoms, 24 k-points, bands at 4 k-points, spin-polarised): 5.7 to 5.9 min each on 16 vCPUs (Intel Xeon).", "PBEsol+U single point, 2 runs (12 atoms, 8 k-points, spin-polarised): 18 to 44 s each on 4 vCPUs (Intel Xeon).", "PBEsol+U search for the lowest filling of the orbitals (12 atoms, 8 k-points, spin-polarised, light settings): 23 s on 4 vCPUs (Intel Xeon).", "Together these used 3.2 vCPU-hours."]}}